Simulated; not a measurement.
{"formula": "Ba2Pt6InGa", "space_group": "R-3m", "property": "Bader charges", "method": {"name": "r²SCAN, with Bader's analysis of the density", "program": "our DFT code", "known_error": "In our tests on over 100 crystals, our DFT code's and VASP's mean charges of an element differed by 0.01 e in the median, and by about 0.3 e at most, in perchlorates, where our DFT code's match a calculation with all the electrons."}, "notes": ["A Bader charge is not an oxidation state: in a salt it's usually smaller, and in an alloy it also counts how the atoms share the space.", "Our own script averages the atoms' charges, and gives any maximum of the density on a bond between two like atoms of a non-metal or metalloid to those atoms.", "Electrons between the atoms, as in an electride, count as an atom's unless the density has a maximum there.", "The values leave out spin–orbit coupling."], "structure": {"cell": {"a": 6.827, "c": 17.171}, "sites": [["Ba", "6c", 0, 0, 0.2921], ["Pt", "18h", 0.1325, 0.8675, 0.1265], ["In", "3a", 0, 0, 0], ["Ga", "3b", 0, 0, 0.5]], "relaxed_in": "r²SCAN", "starting_structure": "a calculated one from the Alexandria database"}, "values": {"mean_charges_e": {"Ba": 1.4, "Pt": -0.7, "In": 0.69, "Ga": 0.7}, "mean_basin_volumes_Å3": {"Ba": 27.4, "Pt": 24.1, "In": 19.0, "Ga": 12.5}}, "ground_state": {"method": "r²SCAN", "program": "our DFT code", "energy_above_hull_meV_per_atom": 73, "magnetic_order": "none"}, "notes_on_the_results": {"notes": ["The remaining notes are on the crystal's structure and ground state.", "The crystal's relaxation began in space group C2/m with 10 atoms in the primitive cell, and ended within 0.03 Å of the higher symmetry of space group R-3m."]}, "run_times": {"this_property": ["Our DFT code, r²SCAN single point with Bader charges (10 atoms, 384 k-points): 23 s on 16 vCPUs (Intel Xeon)."]}}